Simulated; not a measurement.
{"material": "Pb(111) on PdCoO₂(01−11) (delafossite structure)", "family": "metal films on ceramics with which they would react", "design": {"metal": "Pb(111)", "substrate": "PdCoO2(01-11)"}, "interface": "Pb(111) on PdCoO₂(01−11) (delafossite structure)", "metal_structure": "fcc", "model": "A clean film on a clean face, at 0 K. It is strained to a common cell with at least six of its atoms to a layer, and never to a smaller one or a multiple of that, even where the two lattices match, so it usually meets the face at many different sites. The work of adhesion is the work to part them, or twice the metal's surface energy if that is less. The contact angle follows from it by the Young–Dupré equation.", "method": "r²SCAN+rVV10 with PAW at 450 eV, in the DFT code. The learned potential PET-MAD searched for the face's reconstruction and the film's placing, and DFT relaxed the lowest that it found, with the ceramic's lower half held and the film's outer layers rigid. There is no dipole correction. Each material's crystal and surface energy, and an insulator's band edges, were calculated once beforehand, and aren't among this design's timed runs.", "check_against_measurements": {"summary": "This method failed its check. On 45 pairs that would react, changes in the work of adhesion were 1.3 J/m² from those of liquid drops, mostly read at second hand, where 0.45 was allowed and predicting none gives 0.94. Under half of the large changes had the right sign. The drops' works were divided by 0.78, for temperature. A real drop lies on the products of its reaction, while this film lies on the unreacted crystal. The angle was not scored, and the height and any barrier are unchecked.", "properties": {}}, "warnings": ["To fit the cell, the film is strained by over 7% in one direction, far more than a thick film would hold. The work to part is that strained film's, while the metal's surface energy, which sets the contact angle and caps the work of adhesion, is the unstrained one."], "caution": "Some of these results are doubtful; see the notes after them.", "work_of_adhesion_J_per_m2": 0.93, "work_to_part_J_per_m2": 1.65, "work_to_part_before_sides_relax_J_per_m2": 2.08, "work_to_part_by_PET_MAD_J_per_m2": 1.38, "given_back_as_sides_relax_J_per_m2": {"film": 0.24, "ceramic": 0.19}, "contact_angle_degrees": 0, "metal_surface_energy_J_per_m2": 0.47, "ceramic_surface_energy_mean_of_both_faces_J_per_m2": 2.19, "first_layer_above_highest_ceramic_atom_angstrom": 1.35, "first_layer_to_nearest_ceramic_atom": {"Pb–Co": {"least_angstrom": 2.78, "mean_angstrom": 3.34, "film_atoms": 10, "film_atoms_near_the_least": 4, "near_means_within_angstrom": 0.35}, "Pb–O": {"least_angstrom": 2.27, "mean_angstrom": 2.75, "film_atoms": 10, "film_atoms_near_the_least": 4, "near_means_within_angstrom": 0.35}, "Pb–Pd": {"least_angstrom": 2.76, "mean_angstrom": 3.25, "film_atoms": 10, "film_atoms_near_the_least": 6, "near_means_within_angstrom": 0.35}}, "in_the_top_angstrom_of_a_cell_of_the_bare_face": "3 O, 1 Pd and 1 Co", "area_angstrom2": 100.7, "film_principal_strains": [0.037, -0.0865], "angle_as_laid_between_film_shortest_in_plane_bond_and_face_shortest_repeat_degrees": 31.2, "k_mesh": [5, 2, 1], "crystals": ["PdCoO₂ is indexed in R-3m, with a = 2.814 Å, c = 17.721 Å, as DFT relaxed it. It started from the Materials Project's entry mp-18919, which PET-MAD relaxed first."], "structure_relaxed_by_PET_MAD": {"cell_angstrom": [[0.441, -5.61, 0.0], [17.722, 2.805, 0.0], [0.0, 0.0, 30.835]], "elements": ["Co", "Co", "O", "O", "Pd", "Pd", "O", "O", "Co", "Co", "O", "O", "Pd", "Pd", "O", "O", "Co", "Co", "O", "O", "Pd", "Pd", "O", "O", "Co", "Co", "O", "O", "Pd", "Pd", "O", "O", "Co", "Co", "O", "O", "Pd", "Pd", "O", "O", "Co", "Co", "O", "O", "Pd", "Pd", "O", "O", "Co", "Co", "O", "O", "Pd", "Pd", "O", "O", "Co", "Co", "O", "O", "Pd", "Pd", "O", "O", "Co", "Co", "O", "O", "Pd", "Pd", "O", "O", "Co", "Co", "O", "O", "Pd", "Pd", "O", "O", "Co", "Co", "O", "O", "Pd", "Pd", "O", "O", "Pb", "Pb", "Pb", "Pb", "Pb", "Pb", "Pb", "Pb", "Pb", "Pb", "Pb", "Pb", "Pb", "Pb", "Pb", "Pb", "Pb", "Pb", "Pb", "Pb", "Pb", "Pb", "Pb", "Pb", "Pb", "Pb", "Pb", "Pb", "Pb", "Pb", "Pb", "Pb", "Pb", "Pb", "Pb", "Pb", "Pb", "Pb", "Pb", "Pb"], "positions_angstrom": [[10.095, -3.438, 6.408], [9.874, -0.633, 6.408], [14.155, 1.113, 6.125], [14.376, -1.692, 6.125], [12.182, 0.959, 6.102], [12.403, -1.846, 6.102], [10.279, 0.81, 5.5], [10.499, -1.995, 5.5], [15.427, -3.02, 6.813], [15.206, -0.215, 6.813], [2.64, -4.026, 6.949], [2.419, -1.221, 6.949], [0.71, -4.178, 7.269], [0.489, -1.373, 7.269], [16.212, 1.275, 7.46], [16.433, -1.53, 7.46], [3.272, 0.257, 7.627], [3.492, -2.548, 7.627], [8.735, -3.546, 7.639], [8.515, -0.741, 7.639], [6.742, -3.703, 8.017], [6.521, -0.898, 8.017], [4.74, -3.861, 8.253], [4.52, -1.056, 8.253], [9.407, 0.741, 8.374], [9.628, -2.064, 8.374], [14.743, -3.074, 8.519], [14.523, -0.269, 8.519], [12.751, -3.23, 8.736], [12.531, -0.425, 8.736], [10.791, -3.384, 9.066], [10.571, -0.579, 9.066], [15.473, 1.217, 9.197], [15.693, -1.588, 9.197], [2.63, 0.207, 9.355], [2.851, -2.598, 9.355], [0.662, 0.052, 9.616], [0.883, -2.753, 9.616], [16.857, -2.908, 9.886], [16.636, -0.103, 9.886], [4.02, -3.917, 10.017], [3.799, -1.112, 10.017], [8.685, 0.683, 10.148], [8.906, -2.122, 10.148], [6.707, 0.533, 10.414], [6.928, -2.281, 10.409], [4.733, 0.375, 10.715], [4.954, -2.431, 10.711], [10.078, -3.443, 10.819], [9.854, -0.636, 10.827], [14.736, 1.156, 10.94], [14.956, -1.649, 10.937], [12.76, 0.997, 11.175], [12.98, -1.803, 11.172], [10.801, 0.846, 11.496], [11.024, -1.952, 11.488], [16.119, -2.965, 11.628], [15.895, -0.169, 11.629], [3.292, -3.962, 11.775], [3.074, -1.154, 11.778], [1.309, -4.125, 12.001], [1.09, -1.319, 12.012], [16.839, 1.32, 12.299], [17.059, -1.483, 12.305], [4.024, 0.32, 12.498], [4.24, -2.458, 12.489], [9.384, -3.51, 12.569], [9.151, -0.695, 12.596], [7.395, -3.656, 12.802], [7.157, -0.855, 12.751], [5.437, -3.786, 13.106], [5.22, -0.988, 13.1], [10.112, 0.783, 13.287], [10.311, -2.021, 13.273], [15.374, -3.023, 13.369], [15.14, -0.249, 13.371], [13.386, -3.2, 13.596], [13.134, -0.419, 13.631], [11.417, -3.334, 13.997], [11.166, -0.552, 14.034], [16.064, 1.252, 14.047], [16.299, -1.553, 14.108], [3.225, 0.327, 14.206], [3.436, -2.53, 14.187], [1.208, 0.132, 14.416], [1.429, -2.72, 14.415], [17.392, -2.905, 14.79], [17.16, -0.046, 14.793], [12.712, -7.868, 16.076], [10.328, -5.66, 16.268], [16.005, -7.384, 16.801], [14.367, -4.735, 15.999], [19.99, -6.897, 16.983], [17.888, -4.302, 16.796], [23.136, -6.552, 15.329], [21.416, -3.905, 16.019], [26.771, -5.894, 15.32], [24.819, -3.358, 15.418], [12.297, -4.531, 18.721], [10.766, -7.595, 19.496], [15.769, -4.041, 19.56], [14.16, -7.068, 19.553], [19.71, -3.49, 19.635], [17.89, -6.614, 19.497], [23.322, -2.877, 19.504], [21.957, -5.89, 19.358], [26.522, -2.191, 19.443], [25.239, -5.237, 18.255], [12.286, -6.626, 22.475], [10.293, -4.101, 22.475], [15.83, -6.065, 22.475], [13.837, -3.54, 22.475], [19.375, -5.504, 22.475], [17.382, -2.979, 22.475], [22.919, -4.943, 22.475], [20.926, -2.418, 22.475], [26.464, -4.382, 22.475], [24.471, -1.857, 22.475], [12.433, -8.496, 25.335], [10.44, -5.971, 25.335], [15.977, -7.935, 25.335], [13.984, -5.41, 25.335], [19.522, -7.374, 25.335], [17.529, -4.849, 25.335], [23.066, -6.813, 25.335], [21.073, -4.288, 25.335], [26.611, -6.252, 25.335], [24.618, -3.727, 25.335]]}, "structure_relaxed_by_DFT": {"cell_angstrom": [[0.441, -5.61, 0.0], [17.722, 2.805, 0.0], [0.0, 0.0, 30.835]], "elements": ["Co", "Co", "O", "O", "Pd", "Pd", "O", "O", "Co", "Co", "O", "O", "Pd", "Pd", "O", "O", "Co", "Co", "O", "O", "Pd", "Pd", "O", "O", "Co", "Co", "O", "O", "Pd", "Pd", "O", "O", "Co", "Co", "O", "O", "Pd", "Pd", "O", "O", "Co", "Co", "O", "O", "Pd", "Pd", "O", "O", "Co", "Co", "O", "O", "Pd", "Pd", "O", "O", "Co", "Co", "O", "O", "Pd", "Pd", "O", "O", "Co", "Co", "O", "O", "Pd", "Pd", "O", "O", "Co", "Co", "O", "O", "Pd", "Pd", "O", "O", "Co", "Co", "O", "O", "Pd", "Pd", "O", "O", "Pb", "Pb", "Pb", "Pb", "Pb", "Pb", "Pb", "Pb", "Pb", "Pb", "Pb", "Pb", "Pb", "Pb", "Pb", "Pb", "Pb", "Pb", "Pb", "Pb", "Pb", "Pb", "Pb", "Pb", "Pb", "Pb", "Pb", "Pb", "Pb", "Pb", "Pb", "Pb", "Pb", "Pb", "Pb", "Pb", "Pb", "Pb", "Pb", "Pb"], "positions_angstrom": [[10.095, -3.438, 6.408], [9.874, -0.633, 6.408], [14.155, 1.113, 6.125], [14.376, -1.692, 6.125], [12.182, 0.959, 6.102], [12.403, -1.846, 6.102], [10.279, 0.81, 5.5], [10.499, -1.995, 5.5], [15.427, -3.02, 6.813], [15.206, -0.215, 6.813], [2.64, -4.026, 6.949], [2.419, -1.221, 6.949], [0.71, -4.178, 7.269], [0.489, -1.373, 7.269], [16.212, 1.275, 7.46], [16.433, -1.53, 7.46], [3.272, 0.257, 7.627], [3.492, -2.548, 7.627], [8.735, -3.546, 7.639], [8.515, -0.741, 7.639], [6.742, -3.703, 8.017], [6.521, -0.898, 8.017], [4.74, -3.861, 8.253], [4.52, -1.056, 8.253], [9.407, 0.741, 8.374], [9.628, -2.064, 8.374], [14.743, -3.074, 8.519], [14.523, -0.269, 8.519], [12.751, -3.23, 8.736], [12.531, -0.425, 8.736], [10.791, -3.384, 9.066], [10.571, -0.579, 9.066], [15.473, 1.217, 9.197], [15.693, -1.588, 9.197], [2.63, 0.207, 9.355], [2.851, -2.598, 9.355], [0.662, 0.052, 9.616], [0.883, -2.753, 9.616], [16.857, -2.908, 9.886], [16.636, -0.103, 9.886], [4.02, -3.917, 10.017], [3.799, -1.112, 10.017], [8.685, 0.683, 10.148], [8.906, -2.122, 10.148], [6.713, 0.532, 10.404], [6.934, -2.279, 10.396], [4.743, 0.375, 10.699], [4.965, -2.43, 10.694], [10.078, -3.444, 10.813], [9.853, -0.64, 10.821], [14.726, 1.153, 10.933], [14.948, -1.651, 10.932], [12.752, 0.993, 11.18], [12.972, -1.804, 11.177], [10.796, 0.841, 11.488], [11.02, -1.956, 11.484], [16.112, -2.968, 11.62], [15.887, -0.172, 11.621], [3.289, -3.964, 11.766], [3.068, -1.156, 11.769], [1.303, -4.128, 11.987], [1.084, -1.324, 12.004], [16.834, 1.316, 12.283], [17.055, -1.485, 12.288], [4.023, 0.317, 12.483], [4.239, -2.457, 12.471], [9.362, -3.519, 12.544], [9.13, -0.7, 12.565], [7.385, -3.655, 12.769], [7.141, -0.852, 12.736], [5.428, -3.785, 13.097], [5.203, -0.99, 13.1], [10.086, 0.777, 13.258], [10.272, -2.032, 13.266], [15.359, -3.022, 13.341], [15.125, -0.253, 13.348], [13.375, -3.195, 13.553], [13.123, -0.409, 13.611], [11.416, -3.344, 13.948], [11.15, -0.549, 13.994], [16.052, 1.25, 14.022], [16.299, -1.553, 14.084], [3.218, 0.307, 14.179], [3.422, -2.518, 14.154], [1.219, 0.126, 14.341], [1.44, -2.718, 14.349], [17.426, -2.902, 14.717], [17.196, -0.043, 14.73], [12.669, -7.779, 16.009], [10.226, -5.62, 16.273], [16.014, -7.303, 16.762], [14.357, -4.657, 15.989], [19.906, -6.911, 16.903], [17.802, -4.272, 16.757], [23.093, -6.552, 15.327], [21.41, -3.91, 16.013], [26.704, -5.796, 15.322], [24.794, -3.3, 15.424], [12.267, -4.536, 18.586], [10.733, -7.65, 19.46], [15.684, -4.04, 19.525], [14.107, -7.058, 19.448], [19.695, -3.474, 19.604], [17.82, -6.642, 19.446], [23.269, -2.929, 19.41], [21.899, -5.944, 19.288], [26.472, -2.278, 19.457], [25.213, -5.331, 18.241], [12.357, -6.603, 22.332], [10.364, -4.078, 22.332], [15.902, -6.042, 22.332], [13.909, -3.518, 22.332], [19.446, -5.481, 22.332], [17.453, -2.956, 22.332], [22.991, -4.92, 22.332], [20.998, -2.396, 22.332], [26.535, -4.359, 22.332], [24.542, -1.834, 22.332], [12.504, -8.473, 25.193], [10.512, -5.949, 25.193], [16.049, -7.912, 25.193], [14.056, -5.388, 25.193], [19.593, -7.351, 25.193], [17.6, -4.827, 25.193], [23.138, -6.79, 25.193], [21.145, -4.266, 25.193], [26.682, -6.229, 25.193], [24.689, -3.704, 25.193]]}, "work_of_adhesion_is_capped": "The calculated work to part is larger than the metal's own work of cohesion, so the work of adhesion is the latter. The work to part is the interface's, and a margin of under about 0.1 J/m² doesn't settle which would break first.", "notes_on_the_results": {"known_limit": "The work to part is the strained film's, while the metal's surface energy is the unstrained one. The contact angle, the cap on the work of adhesion and any interface energy therefore mix the two, and may be biased where the strain changes the film's area by over 5%, as it does in this cell. The size of that bias wasn't calculated. There is no Hubbard U, and no spin unless the metal is a magnet, so the oxide's metal ions at the cut face may be poorly described. ", "warnings": ["In every placing that PET-MAD tried, some atom left its layer, so this interface is not abrupt.", "By PET-MAD's energies of known phases, these two would react, by 0.11 eV an atom. This is their contact before any new phase has grown."]}, "run_times": ["search of a film's placings with PET-MAD (128 atoms): 98 s on 16 vCPUs (Intel Xeon).", "r²SCAN+rVV10 relaxation of a slab, 5 runs (40 to 128 atoms): 66 to 881 s each on 16 vCPUs (Intel Xeon)."]}